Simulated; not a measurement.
{"formula": "KNbOBr2Cl2", "space_group": "C2", "property": "refractive index and optical absorption", "method": {"name": "r²SCAN+rVV10 by independent particles, moved to HSE06's gap, without excitons, local fields, phonons or spin–orbit coupling", "program": "dft", "known_error": "In our tests on 54 crystals with direct gaps over 1.2 eV, it missed the refractive index measured below the gap by 3% on average, while Abbe numbers were about a quarter too high, and absorption near the edge was often only half the measured."}, "notes": ["Local fields would lower the index and the absorption most for light polarised perpendicular to its layers. In our tests on four layered semiconductors, that index less the one within the layers was 0.2 to 0.6 too high, so a large birefringence may be half the real one, and a small one many times too small or of the wrong sign.", "The onsets share the error of HSE06's gap. In our tests on 25 oxides of early transition metals to which it gave 2 to 4 eV, HSE06 missed the measured gap, mostly an edge of absorption, by 0.4 eV on average, and was usually too wide.", "Coordinates of k are in the reciprocal axes of the conventional cell.", "The remaining notes are on the crystal's structure and ground state.", "The gap of a halide in r²SCAN+rVV10 is typically 25 to 35% too narrow, by our tests."], "caution": "Some of these results are doubtful; see the notes after them.", "values": {"refractive_index_at_long_wavelengths": 2.02, "electronic_permittivity": 4.09, "refractive_index_at_589_nm": 2.13, "refractive_index_at_589_nm_by_polarisation": {"along b": 1.99, "at 29° from a": 2.11, "at 46° from c": 2.28}, "birefringence_at_long_wavelengths": 0.211, "birefringence_at_589_nm": 0.296, "abbe_number": 11, "onset_of_direct_absorption_at_1_per_μm_eV": 3.31, "onset_above_band_gap_eV": 0.31, "onset_of_direct_absorption_at_10_per_μm_eV": 3.5, "direct_absorption_at_589_nm_per_μm": 0, "efficiency_of_an_ideal_solar_cell_0.5_μm_thick_by_direct_absorption_percent": 2.1}, "structure": {"cell": {"a": 12.692, "b": 3.994, "c": 7.377, "beta": 107.08}, "sites": [["K", "2a", 0, 0, 0], ["Nb", "2b", 0, 0.4368, 0.5], ["O", "2b", 0, 0.9961, 0.5], ["Br", "4c", 0.1526, 0.5066, 0.8126], ["Cl", "4c", 0.1332, 0.5051, 0.3309]], "relaxed_in": "r²SCAN+rVV10", "starting_structure": "a calculated one from the Open Quantum Materials Database"}, "ground_state": {"method": "r²SCAN+rVV10", "program": "dft", "energy_above_hull_meV_per_atom": 1, "magnetic_order": "none"}, "notes_on_the_results": {"notes": ["Every transition is moved up by 0.79 eV, which makes the least direct gap 3.08 eV, as in HSE06. The band gap in HSE06 is 3.00 eV, and without phonons nothing is absorbed between the two.", "The transition across r²SCAN+rVV10's least direct gap, at a point near k = (0.15, 0, 0.02), is forbidden or nearly so: its Kane energy 2|p|²/m is under 0.01 eV. The first transition at that point whose mean Kane energy is 1 eV or more lies 1.63 eV higher.", "Some polarisation reaches 1 per μm at 3.29 eV, and at 3.76 eV all of them do, a spread of 0.47 eV. The first polarisation lies at 43° from a and the last along b, 90° apart.", "Up to 10 eV, the mean ε₂, smoothed by 0.1 eV, has 5 peaks, of which the lowest in energy and the most prominent are 5.2 at 3.8 eV, 3.0 at 5.1 eV, 4.5 at 6.2 eV and 2.9 at 7.8 eV.", "Sunlight (AM1.5G) offers 1.8 mA/cm² above the band gap of 3.00 eV, of which a film 500 nm thick on a mirror, with no reflection at its front, absorbs 0.9 by direct transitions. With only the radiative loss of a perfect absorber with that gap, a film's efficiency would be 2.1%.", "Spin–orbit coupling, which is left out, narrows the band gap by 0.08 eV, and may move the onsets by as much."]}, "run_times": {"this_property": ["HSE06 single point with band energies (7 atoms, 60 k-points, bands at 5 k-points): 16 s on 16 vCPUs (Intel Xeon).", "r²SCAN+rVV10 single point with independent-particle optics (7 atoms, 108 k-points, 66 bands, k·p interpolation between the k-points): 43 s on 4 vCPUs (Intel Xeon).", "r²SCAN+rVV10 single point with independent-particle optics (7 atoms, 108 k-points, 1 k-point for the optics, 18 empty bands): 35 s on 4 vCPUs (Intel Xeon).", "Together these used 9.5 vCPU-minutes."]}}